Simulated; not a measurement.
{"material": "Ni on c-BN(110)", "family": "contacts to nitride semiconductors", "design": {"semiconductor": "c-BN", "face": "(110)", "contact": "Ni"}, "name": "Ni on c-BN(110)", "semiconductor": "c-BN", "semiconductor_face": "(110)", "contact": "Ni", "contact_structure": "fcc", "contact_space_group": "Fm-3m", "spin": "collinear, started from parallel moments", "terminating_element": null, "segregated_element": null, "method": "Periodic cells of alternating semiconductor and contact, each with two interfaces and its own orientation of the contact, which takes the strain. The learned potential PET-MAD chose each cell's endings and arrangement. Our DFT code then relaxed all but the semiconductor's middle in r²SCAN (PAW, 480 eV). A barrier joins r²SCAN's Fermi level to the bulk's HSE06 band edges through the electrostatic potential in that middle, with spin–orbit coupling in the valence edge. It and the interface energy are means of the cell's two interfaces. The interface energy is against the bulk semiconductor and the strained contact, whose strain energy is r²SCAN's, at the chemical potentials given, which are in the middle of any range that is left free, and against the pure element for any added atoms. What any stress in that crystal adds to their difference is taken out. The comparison with measurements doesn't test that strain energy. The interface energy with no reservoir has each cell at the potentials that favour it least, of those that the two crystals allow. A relaxation has settled once its forces are under 0.12 eV/Å and the next step promises under 0.03 eV, or once they are under 0.35 eV/Å and two steps have gained under 0.03 eV.", "check_against_measurements": {"summary": "This method failed its comparison with measurements on such contacts. Against published electron barriers of 13 contacts on GaN and AlN, it was 1.16 eV off (root mean square), though studies of n-type and p-type layers differ by more than that among themselves. Within one study, the difference between two contacts was 1.00 eV off, which is worse than the 0.42 eV of predicting none. AlGaN₂, BN, most compounds and interface energies are unchecked. That comparison came before the search was made to favour stoichiometric faces, and a rerun of most of its cases was still worse than predicting none. The calculated gaps of GaN and AlN are 3.15 and 5.61 eV, against a measured 3.43 (Liu et al., MRS Proceedings) and 6.02 (Physical Review B 82, 075208, 2010). So these values are this method's, and aren't known to be a real contact's.", "properties": {}}, "notes": ["every interface is clean and at 0 K; the search lets the outer 3 to 4 Å of each crystal mix, which for a reactive metal can take up most or all of the contact, as that may be only 11 Å thick", "the search is short and can miss the lowest arrangement, and the barriers have no image lowering or band bending", "the k-mesh is shifted to leave out the zone's centre, so states at a band's very edge aren't sampled; a negative barrier means that the Fermi level lies in the band, and its size is rough", "VASP supplied the band edges' small steps from the k-mesh to the true extrema, and the spin–orbit shift", "in choosing the cells, any more or less N than a stoichiometric face has was priced at whichever end of the semiconductor's range of chemical potentials favours it least"], "electron_barrier_eV": 3.06, "hole_barrier_eV": 2.72, "hse06_band_gap_eV": 5.78, "interface_energy_J_per_m2": 3.67, "interface_energy_with_no_reservoir_J_per_m2": 3.67, "values_are": "means over the cells", "cells_without_a_result": 0, "barrier_standard_error_eV": 0.14, "barrier_standard_error_is": "from the 0.27 eV by which such a contact's cells usually scatter", "chemical_potentials_against_the_elements_eV": {"B": -1.32, "N": -1.32, "Ni": 0.0}, "cells": [{"contact_face": "(100)", "contact_strains_percent": [3.9, -2.0], "area_angstrom2": 36.9, "formula": "B64N64Ni48", "electron_barrier_eV": 3.07, "hole_barrier_eV": 2.71, "interface_energy_J_per_m2": 3.54, "k_mesh": [6, 4, 1], "largest_force_eV_per_angstrom": 0.298, "relaxation_settled": true, "thickest_mixed_layer_angstrom": 0.0, "contact_atoms": 48, "contact_atoms_over_3.6_angstrom_from_the_semiconductors": 32, "structure_from_the_learned_potential": {"lattice_angstrom": [[5.11, 0.0, 0.0], [0.0, 7.227, 0.0], [-2.552, 1.788, 34.412]], "species": ["Ni", "Ni", "Ni", "Ni", "Ni", "Ni", "Ni", "Ni", "Ni", "Ni", "Ni", "Ni", "N", "N", "B", "N", "B", "N", "B", "B", "N", "B", "N", "B", "B", "N", "N", "B", "N", "B", "N", "N", "N", "B", "B", "B", "N", "B", "B", "N", "B", "N", "B", "N", "N", "B", "N", "B", "B", "B", "N", "N", "N", "N", "N", "N", "B", "B", "B", "B", "N", "N", "N", "N", "B", "B", "B", "B", "N", "N", "N", "N", "B", "B", "B", "B", "N", "N", "N", "N", "B", "B", "B", "B", "N", "N", "N", "N", "B", "B", "B", "B", "N", "N", "N", "N", "B", "B", "B", "B", "N", "B", "N", "N", "B", "B", "B", "N", "N", "B", "N", "N", "B", "N", "B", "B", "B", "B", "N", "B", "N", "N", "B", "N", "N", "B", "B", "N", "B", "B", "N", "N", "B", "B", "N", "N", "B", "B", "N", "N", "Ni", "Ni", "Ni", "Ni", "Ni", "Ni", "Ni", "Ni", "Ni", "Ni", "Ni", "Ni", "Ni", "Ni", "Ni", "Ni", "Ni", "Ni", "Ni", "Ni", "Ni", "Ni", "Ni", "Ni", "Ni", "Ni", "Ni", "Ni", "Ni", "Ni", "Ni", "Ni", "Ni", "Ni", "Ni", "Ni"], "cartesian_positions_angstrom": [[3.828, 0.504, -13.002], [1.273, 0.504, -13.002], [3.828, 5.262, -12.96], [1.273, 5.262, -12.96], [3.827, 2.905, -12.953], [1.272, 2.905, -12.953], [2.551, 6.526, -11.359], [-0.004, 6.526, -11.359], [2.549, 1.645, -11.264], [5.104, 1.645, -11.264], [2.553, 4.124, -11.121], [5.108, 4.123, -11.121], [2.551, 2.725, -9.573], [5.113, 2.722, -9.572], [1.279, 1.904, -9.497], [2.556, 6.249, -9.494], [3.832, 1.912, -9.498], [5.107, 6.252, -9.495], [3.833, 5.453, -9.478], [1.276, 5.455, -9.477], [3.828, 0.9, -8.333], [2.551, 0.013, -8.306], [1.27, 0.898, -8.326], [5.105, 0.012, -8.305], [2.557, 3.619, -8.271], [3.833, 4.481, -8.283], [1.278, 4.477, -8.287], [5.11, 3.617, -8.271], [2.554, 6.325, -7.013], [3.834, 1.798, -7.012], [5.107, 6.326, -7.013], [2.558, 2.7, -7.017], [5.11, 2.698, -7.015], [1.276, 5.425, -7.006], [1.28, 1.803, -7.01], [3.831, 5.424, -7.0], [1.276, 4.522, -5.748], [5.107, 0.003, -5.734], [2.558, 0.002, -5.733], [3.832, 0.907, -5.749], [-0.002, 3.618, -5.733], [1.276, 0.9, -5.755], [2.553, 3.617, -5.734], [3.829, 4.52, -5.746], [0.001, 2.712, -4.471], [1.276, 1.803, -4.469], [5.112, 6.323, -4.47], [3.832, 1.81, -4.464], [1.28, 5.422, -4.461], [3.837, 5.421, -4.461], [2.55, 2.712, -4.471], [2.559, 6.322, -4.468], [3.832, 4.517, -3.194], [3.832, 0.903, -3.194], [1.278, 4.517, -3.194], [1.278, 0.903, -3.194], [0.0, 0.0, -3.194], [0.0, 3.613, -3.194], [2.555, 0.0, -3.194], [2.555, 3.613, -3.194], [0.0, 6.323, -1.916], [0.0, 2.71, -1.916], [2.555, 6.323, -1.916], [2.555, 2.71, -1.916], [1.278, 1.807, -1.916], [1.278, 5.42, -1.916], [3.832, 1.807, -1.916], [3.832, 5.42, -1.916], [1.278, 0.903, -0.639], [1.278, 4.517, -0.639], [3.832, 0.903, -0.639], [3.832, 4.517, -0.639], [2.555, 3.613, -0.639], [2.555, 7.227, -0.639], [5.11, 3.613, -0.639], [5.11, 7.227, -0.639], [2.555, 2.71, 0.639], [2.555, 6.323, 0.639], [0.0, 2.71, 0.639], [0.0, 6.323, 0.639], [3.832, 5.42, 0.639], [3.832, 1.807, 0.639], [1.278, 5.42, 0.639], [1.278, 1.807, 0.639], [3.832, 4.517, 1.916], [3.832, 0.903, 1.916], [1.278, 4.517, 1.916], [1.278, 0.903, 1.916], [0.0, 0.0, 1.916], [0.0, 3.613, 1.916], [2.555, 0.0, 1.916], [2.555, 3.613, 1.916], [0.0, 6.323, 3.194], [0.0, 2.71, 3.194], [2.555, 6.323, 3.194], [2.555, 2.71, 3.194], [1.278, 1.807, 3.194], [1.278, 5.42, 3.194], [3.832, 1.807, 3.194], [3.832, 5.42, 3.194], [3.839, 0.903, 4.467], [2.554, 3.613, 4.462], [3.834, 4.514, 4.468], [1.278, 4.519, 4.467], [2.562, -0.0, 4.465], [0.006, -0.003, 4.468], [5.115, 3.614, 4.463], [1.281, 0.903, 4.468], [2.557, 2.708, 5.743], [3.834, 1.801, 5.737], [0.003, 2.702, 5.739], [0.009, 6.316, 5.751], [1.288, 5.417, 5.738], [2.563, 6.317, 5.745], [3.841, 5.419, 5.736], [1.284, 1.8, 5.739], [2.56, 3.61, 7.0], [0.007, 3.601, 7.004], [1.28, 4.511, 7.013], [0.009, -0.014, 7.016], [3.838, 0.882, 7.017], [3.84, 4.508, 7.008], [2.562, -0.017, 7.011], [1.286, 0.885, 7.023], [2.557, 2.665, 8.28], [3.835, 1.798, 8.276], [1.28, 1.8, 8.279], [5.111, 2.662, 8.29], [3.841, 5.422, 8.304], [1.284, 5.415, 8.312], [2.558, 6.303, 8.325], [0.011, 6.306, 8.331], [2.556, 3.64, 9.475], [-0.001, 3.641, 9.479], [3.832, 4.436, 9.494], [1.277, 4.43, 9.499], [0.0, 0.092, 9.501], [2.558, 0.086, 9.499], [1.28, 0.898, 9.573], [3.832, 0.903, 9.575], [1.28, 2.297, 11.119], [3.835, 2.298, 11.12], [1.279, 7.047, 11.263], [3.833, 7.047, 11.263], [1.289, 4.703, 11.358], [3.843, 4.703, 11.357], [2.555, 1.08, 12.95], [0.0, 1.08, 12.95], [0.003, 3.438, 12.958], [2.558, 3.438, 12.958], [0.002, 5.906, 13.004], [2.557, 5.906, 13.004], [1.278, 7.101, 14.671], [1.278, 4.67, 14.657], [1.278, 2.268, 14.663], [3.833, 7.101, 14.671], [3.833, 4.67, 14.657], [3.833, 2.268, 14.663], [-0.0, 5.884, 16.353], [-0.0, 3.472, 16.359], [-0.0, 1.068, 16.366], [2.554, 5.884, 16.353], [2.555, 3.472, 16.359], [2.555, 1.068, 16.366], [3.832, 4.681, 18.045], [3.832, 2.27, 18.059], [3.831, 7.085, 18.052], [1.276, 4.681, 18.045], [1.276, 2.27, 18.059], [1.276, 7.085, 18.052], [2.553, 3.486, 19.74], [2.553, 1.056, 19.755], [2.553, 5.88, 19.747], [-0.002, 3.486, 19.74], [-0.002, 1.056, 19.755], [-0.002, 5.88, 19.747]]}, "structure_relaxed_in_r2scan": {"lattice_angstrom": [[5.11, 0.0, 0.0], [0.0, 7.227, 0.0], [-2.554, 1.789, 34.597]], "species": ["Ni", "Ni", "Ni", "Ni", "Ni", "Ni", "Ni", "Ni", "Ni", "Ni", "Ni", "Ni", "N", "N", "B", "N", "B", "N", "B", "B", "N", "B", "N", "B", "B", "N", "N", "B", "N", "B", "N", "N", "N", "B", "B", "B", "N", "B", "B", "N", "B", "N", "B", "N", "N", "B", "N", "B", "B", "B", "N", "N", "N", "N", "N", "N", "B", "B", "B", "B", "N", "N", "N", "N", "B", "B", "B", "B", "N", "N", "N", "N", "B", "B", "B", "B", "N", "N", "N", "N", "B", "B", "B", "B", "N", "N", "N", "N", "B", "B", "B", "B", "N", "N", "N", "N", "B", "B", "B", "B", "N", "B", "N", "N", "B", "B", "B", "N", "N", "B", "N", "N", "B", "N", "B", "B", "B", "B", "N", "B", "N", "N", "B", "N", "N", "B", "B", "N", "B", "B", "N", "N", "B", "B", "N", "N", "B", "B", "N", "N", "Ni", "Ni", "Ni", "Ni", "Ni", "Ni", "Ni", "Ni", "Ni", "Ni", "Ni", "Ni", "Ni", "Ni", "Ni", "Ni", "Ni", "Ni", "Ni", "Ni", "Ni", "Ni", "Ni", "Ni", "Ni", "Ni", "Ni", "Ni", "Ni", "Ni", "Ni", "Ni", "Ni", "Ni", "Ni", "Ni"], "cartesian_positions_angstrom": [[3.832, 0.513, -13.042], [1.277, 0.513, -13.042], [3.832, 5.265, -13.0], [1.277, 5.265, -13.001], [3.832, 2.915, -12.983], [1.277, 2.915, -12.983], [2.554, 6.54, -11.382], [-0.0, 6.54, -11.382], [2.555, 1.654, -11.29], [5.11, 1.654, -11.29], [2.555, 4.126, -11.156], [5.11, 4.126, -11.156], [2.556, 2.733, -9.58], [5.11, 2.732, -9.579], [1.278, 1.92, -9.511], [2.554, 6.26, -9.494], [3.832, 1.918, -9.511], [5.111, 6.26, -9.494], [3.833, 5.465, -9.482], [1.278, 5.462, -9.48], [3.833, 0.916, -8.328], [2.556, 0.025, -8.332], [1.278, 0.917, -8.327], [5.11, 0.026, -8.333], [2.555, 3.626, -8.29], [3.831, 4.492, -8.285], [1.278, 4.492, -8.28], [5.109, 3.627, -8.29], [2.554, 6.336, -7.019], [3.833, 1.811, -7.022], [5.109, 6.338, -7.021], [2.556, 2.707, -7.02], [5.11, 2.708, -7.021], [1.276, 5.433, -7.01], [1.278, 1.812, -7.019], [3.832, 5.433, -7.016], [1.275, 4.519, -5.738], [5.111, 0.002, -5.747], [2.557, 0.003, -5.746], [3.835, 0.904, -5.75], [-0.002, 3.616, -5.744], [1.279, 0.903, -5.747], [2.553, 3.617, -5.745], [3.83, 4.521, -5.743], [-0.004, 2.71, -4.47], [1.276, 1.809, -4.47], [5.114, 6.325, -4.468], [3.83, 1.807, -4.472], [1.281, 5.424, -4.465], [3.836, 5.423, -4.467], [2.554, 2.712, -4.47], [2.558, 6.324, -4.467], [3.832, 4.517, -3.194], [3.832, 0.903, -3.194], [1.278, 4.517, -3.194], [1.278, 0.903, -3.194], [0.0, 0.0, -3.194], [0.0, 3.613, -3.194], [2.555, 0.0, -3.194], [2.555, 3.613, -3.194], [0.0, 6.323, -1.916], [0.0, 2.71, -1.916], [2.555, 6.323, -1.916], [2.555, 2.71, -1.916], [1.278, 1.807, -1.916], [1.278, 5.42, -1.916], [3.832, 1.807, -1.916], [3.832, 5.42, -1.916], [1.278, 0.903, -0.639], [1.278, 4.517, -0.639], [3.832, 0.903, -0.639], [3.832, 4.517, -0.639], [2.555, 3.613, -0.639], [2.555, 7.227, -0.639], [5.11, 3.613, -0.639], [5.11, 7.227, -0.639], [2.555, 2.71, 0.639], [2.555, 6.323, 0.639], [0.0, 2.71, 0.639], [0.0, 6.323, 0.639], [3.832, 5.42, 0.639], [3.832, 1.807, 0.639], [1.278, 5.42, 0.639], [1.278, 1.807, 0.639], [3.832, 4.517, 1.916], [3.832, 0.903, 1.916], [1.278, 4.517, 1.916], [1.278, 0.903, 1.916], [0.0, 0.0, 1.916], [0.0, 3.613, 1.916], [2.555, 0.0, 1.916], [2.555, 3.613, 1.916], [0.0, 6.323, 3.194], [0.0, 2.71, 3.194], [2.555, 6.323, 3.194], [2.555, 2.71, 3.194], [1.278, 1.807, 3.194], [1.278, 5.42, 3.194], [3.832, 1.807, 3.194], [3.832, 5.42, 3.194], [3.834, 0.901, 4.465], [2.553, 3.609, 4.471], [3.83, 4.51, 4.463], [1.278, 4.512, 4.463], [2.558, -0.004, 4.475], [-0.002, -0.006, 4.476], [5.11, 3.611, 4.47], [1.278, 0.895, 4.466], [2.556, 2.708, 5.746], [3.832, 1.803, 5.741], [-0.001, 2.707, 5.744], [-0.002, 6.315, 5.751], [1.274, 5.414, 5.744], [2.551, 6.315, 5.751], [3.83, 5.415, 5.744], [1.278, 1.806, 5.739], [2.554, 3.625, 7.014], [0.0, 3.623, 7.014], [1.277, 4.526, 7.018], [-0.006, 0.004, 7.019], [3.829, 0.904, 7.022], [3.832, 4.526, 7.02], [2.552, 0.006, 7.018], [1.272, 0.899, 7.016], [2.561, 2.682, 8.28], [3.835, 1.813, 8.295], [1.281, 1.817, 8.288], [5.111, 2.679, 8.28], [3.83, 5.443, 8.332], [1.273, 5.443, 8.33], [2.552, 6.333, 8.321], [-0.003, 6.336, 8.325], [2.554, 3.653, 9.478], [0.002, 3.653, 9.477], [3.833, 4.445, 9.488], [1.278, 4.449, 9.49], [0.0, 0.109, 9.511], [2.556, 0.104, 9.509], [1.28, 0.918, 9.576], [3.832, 0.917, 9.581], [1.278, 2.306, 11.154], [3.833, 2.306, 11.154], [1.278, 7.058, 11.285], [3.833, 7.058, 11.286], [1.277, 4.716, 11.38], [3.832, 4.716, 11.379], [2.556, 1.091, 12.977], [0.001, 1.091, 12.977], [0.0, 3.441, 12.996], [2.555, 3.441, 12.996], [0.0, 5.917, 13.036], [2.555, 5.917, 13.036], [1.278, 7.113, 14.722], [1.278, 4.682, 14.699], [1.278, 2.272, 14.718], [3.833, 7.113, 14.722], [3.833, 4.682, 14.699], [3.833, 2.272, 14.718], [0.0, 5.893, 16.42], [0.0, 3.481, 16.426], [0.0, 1.076, 16.446], [2.556, 5.893, 16.42], [2.555, 3.481, 16.426], [2.555, 1.076, 16.446], [3.833, 4.689, 18.141], [3.833, 2.279, 18.167], [3.833, 7.094, 18.161], [1.278, 4.689, 18.141], [1.278, 2.279, 18.167], [1.278, 7.094, 18.161], [2.556, 3.498, 19.866], [2.555, 1.068, 19.889], [2.556, 5.885, 19.871], [0.0, 3.498, 19.866], [0.0, 1.068, 19.889], [0.0, 5.885, 19.871]]}}, {"contact_face": "(111)", "contact_strains_percent": [1.3, -5.0], "area_angstrom2": 55.4, "formula": "B96N96Ni77", "electron_barrier_eV": 3.12, "hole_barrier_eV": 2.66, "interface_energy_J_per_m2": 3.62, "k_mesh": [4, 4, 1], "largest_force_eV_per_angstrom": 0.214, "relaxation_settled": true, "thickest_mixed_layer_angstrom": 0.0, "contact_atoms": 77, "contact_atoms_over_3.6_angstrom_from_the_semiconductors": 55, "structure_from_the_learned_potential": {"lattice_angstrom": [[5.11, 3.613, 0.0], [-5.11, 7.227, 0.0], [0.243, 3.904, 34.93]], "species": ["Ni", "Ni", "Ni", "Ni", "Ni", "Ni", "Ni", "Ni", "Ni", "Ni", "Ni", "Ni", "Ni", "Ni", "Ni", "Ni", "Ni", "Ni", "Ni", "Ni", "Ni", "Ni", "N", "N", "N", "N", "B", "B", "B", "N", "N", "B", "B", "B", "N", "N", "N", "N", "B", "N", "B", "B", "B", "B", "N", "B", "N", "N", "N", "N", "N", "B", "N", "B", "B", "B", "B", "B", "B", "N", "B", "B", "N", "B", "N", "B", "N", "B", "N", "N", "B", "B", "B", "N", "B", "N", "B", "N", "B", "N", "N", "N", "N", "N", "N", "N", "N", "N", "B", "B", "B", "B", "B", "B", "N", "N", "N", "N", "N", "N", "B", "B", "B", "B", "B", "B", "N", "N", "N", "N", "N", "N", "B", "B", "B", "B", "B", "B", "N", "N", "N", "N", "N", "N", "B", "B", "B", "B", "B", "B", "N", "N", "N", "N", "N", "N", "B", "B", "B", "B", "B", "B", "N", "N", "N", "N", "N", "N", "B", "B", "B", "B", "B", "B", "N", "N", "N", "N", "N", "N", "B", "B", "B", "B", "B", "B", "N", "N", "N", "N", "B", "N", "N", "B", "B", "B", "B", "B", "B", "B", "B", "B", "B", "N", "B", "N", "N", "N", "N", "N", "N", "B", "N", "B", "B", "N", "B", "B", "B", "N", "N", "N", "B", "B", "B", "N", "B", "N", "B", "B", "N", "N", "N", "N", "Ni", "Ni", "Ni", "Ni", "Ni", "Ni", "Ni", "Ni", "Ni", "Ni", "Ni", "Ni", "Ni", "Ni", "Ni", "Ni", "Ni", "Ni", "Ni", "Ni", "Ni", "Ni", "Ni", "Ni", "Ni", "Ni", "Ni", "Ni", "Ni", "Ni", "Ni", "Ni", "Ni", "Ni", "Ni", "Ni", "Ni", "Ni", "Ni", "Ni", "Ni", "Ni", "Ni", "Ni", "Ni", "Ni", "Ni", "Ni", "Ni", "Ni", "Ni", "Ni", "Ni", "Ni", "Ni"], "cartesian_positions_angstrom": [[0.021, 0.502, -13.483], [2.799, 4.431, -13.467], [-2.766, 7.409, -13.458], [-0.455, 7.08, -13.436], [1.394, 2.487, -13.444], [-1.379, 9.391, -13.438], [-0.936, 2.81, -13.429], [1.858, 6.754, -13.422], [0.956, 9.059, -13.399], [0.474, 4.756, -13.391], [-1.835, 5.087, -13.332], [4.068, 5.012, -11.496], [1.767, 5.329, -11.461], [1.281, 1.14, -11.463], [-1.504, 8.097, -11.434], [-0.097, 10.049, -11.394], [0.787, 7.771, -11.392], [2.64, 3.097, -11.378], [-2.85, 6.123, -11.369], [-0.522, 5.746, -11.364], [0.274, 3.384, -11.329], [-2.056, 3.725, -11.274], [2.572, 6.308, -9.561], [-0.004, 6.265, -9.528], [0.025, 2.695, -9.521], [2.566, 2.672, -9.503], [1.288, 1.874, -9.492], [-1.28, 9.091, -9.491], [-1.256, 1.894, -9.494], [-0.008, 9.885, -9.49], [-2.565, 6.257, -9.483], [1.285, 5.506, -9.463], [-3.845, 5.489, -9.468], [-1.289, 5.489, -9.443], [3.833, 4.512, -8.313], [1.282, 4.509, -8.305], [1.279, 0.886, -8.302], [-1.287, 8.111, -8.298], [-0.003, 0.02, -8.294], [1.266, 8.099, -8.308], [2.56, 3.63, -8.294], [-0.017, 7.233, -8.301], [-2.561, 7.234, -8.292], [-2.562, 3.614, -8.285], [-1.286, 4.493, -8.294], [0.003, 3.623, -8.287], [2.557, 2.711, -7.013], [-2.557, 6.318, -7.005], [-0.007, 6.32, -7.019], [2.547, 6.318, -7.012], [0.002, 9.933, -7.015], [-1.277, 9.043, -7.001], [-0.001, 2.707, -7.01], [-1.28, 1.811, -7.007], [1.279, 1.813, -7.002], [-3.832, 5.42, -7.0], [1.272, 5.422, -7.004], [-1.279, 5.417, -6.991], [-2.55, 7.223, -5.73], [1.286, 0.901, -5.738], [0.01, -0.002, -5.739], [2.558, 3.614, -5.735], [-1.274, 8.126, -5.745], [0.004, 7.224, -5.736], [3.842, 4.509, -5.748], [0.003, 3.606, -5.73], [1.281, 8.125, -5.74], [-2.55, 3.609, -5.73], [1.276, 4.512, -5.748], [-1.276, 4.51, -5.736], [1.285, 1.807, -4.456], [-3.832, 5.42, -4.458], [-1.274, 9.032, -4.462], [0.001, 9.936, -4.472], [-1.274, 1.802, -4.465], [-2.556, 6.318, -4.467], [-1.277, 5.418, -4.459], [2.56, 2.708, -4.469], [1.278, 5.417, -4.466], [0.004, 2.701, -4.463], [2.556, 6.316, -4.466], [-0.002, 6.319, -4.47], [1.278, 8.13, -3.194], [1.278, 0.903, -3.194], [3.832, 4.517, -3.194], [-1.278, 4.517, -3.194], [-1.278, 8.13, -3.194], [1.278, 4.517, -3.194], [-2.555, 7.227, -3.194], [2.555, 3.613, -3.194], [0.0, 3.613, -3.194], [0.0, 7.227, -3.194], [-5.11, 7.227, -3.194], [-2.555, 3.613, -3.194], [-2.555, 6.323, -1.916], [2.555, 2.71, -1.916], [0.0, 2.71, -1.916], [0.0, 6.323, -1.916], [0.0, 9.936, -1.916], [2.555, 6.323, -1.916], [-1.278, 9.033, -1.916], [-1.278, 1.807, -1.916], [1.278, 5.42, -1.916], [-3.832, 5.42, -1.916], [1.278, 1.807, -1.916], [-1.278, 5.42, -1.916], [-1.278, 8.13, -0.639], [3.832, 4.517, -0.639], [1.278, 4.517, -0.639], [1.278, 8.13, -0.639], [1.278, 0.903, -0.639], [-1.278, 4.517, -0.639], [-5.11, 7.227, -0.639], [0.0, 3.613, -0.639], [-2.555, 3.613, -0.639], [-2.555, 7.227, -0.639], [2.555, 3.613, -0.639], [0.0, 7.227, -0.639], [0.0, 9.936, 0.639], [0.0, 2.71, 0.639], [2.555, 6.323, 0.639], [-2.555, 6.323, 0.639], [2.555, 2.71, 0.639], [0.0, 6.323, 0.639], [1.278, 1.807, 0.639], [1.278, 5.42, 0.639], [-1.278, 5.42, 0.639], [-1.278, 9.033, 0.639], [-1.278, 1.807, 0.639], [-3.832, 5.42, 0.639], [1.278, 0.903, 1.916], [1.278, 4.517, 1.916], [-1.278, 4.517, 1.916], [-1.278, 8.13, 1.916], [3.832, 4.517, 1.916], [1.278, 8.13, 1.916], [2.555, 3.613, 1.916], [-2.555, 3.613, 1.916], [0.0, 7.227, 1.916], [-5.11, 7.227, 1.916], [0.0, 3.613, 1.916], [-2.555, 7.227, 1.916], [2.555, 2.71, 3.194], [2.555, 6.323, 3.194], [0.0, 6.323, 3.194], [0.0, 9.936, 3.194], [0.0, 2.71, 3.194], [-2.555, 6.323, 3.194], [-1.278, 1.807, 3.194], [-1.278, 5.42, 3.194], [-3.832, 5.42, 3.194], [1.278, 1.807, 3.194], [1.278, 5.42, 3.194], [-1.278, 9.033, 3.194], [1.27, 0.901, 4.468], [-1.272, 4.523, 4.473], [3.829, 4.513, 4.465], [-1.287, 8.129, 4.469], [1.275, 4.518, 4.472], [1.279, 8.129, 4.469], [-0.005, -0.005, 4.465], [-2.548, 3.62, 4.458], [-2.562, 7.223, 4.466], [-0.002, 7.232, 4.461], [2.552, 3.614, 4.462], [0.0, 3.615, 4.46], [-0.003, 9.926, 5.743], [-2.554, 6.32, 5.748], [2.558, 6.327, 5.742], [0.005, 6.322, 5.743], [-3.829, 5.416, 5.738], [2.546, 2.703, 5.74], [-0.006, 2.71, 5.743], [-1.282, 9.029, 5.74], [-1.274, 5.42, 5.743], [1.269, 1.802, 5.738], [-1.28, 1.801, 5.735], [1.284, 5.419, 5.741], [-0.01, -0.008, 7.002], [-2.557, 7.226, 7.007], [-2.55, 3.621, 7.01], [2.551, 3.607, 7.007], [0.0, 3.619, 7.011], [1.283, 8.132, 7.018], [0.006, 7.233, 7.009], [1.266, 0.89, 7.013], [3.825, 4.509, 7.012], [-1.274, 4.52, 7.02], [-1.281, 8.122, 7.023], [1.281, 4.515, 7.018], [-0.007, 2.682, 8.302], [-3.828, 5.428, 8.298], [-0.014, 9.902, 8.301], [-1.293, 9.034, 8.298], [-1.286, 1.814, 8.298], [2.541, 2.677, 8.313], [1.263, 1.809, 8.296], [-1.268, 5.438, 8.303], [1.282, 5.435, 8.304], [-2.548, 6.317, 8.31], [2.558, 6.31, 8.305], [0.01, 6.323, 8.315], [-0.015, 0.062, 9.456], [-2.565, 7.315, 9.461], [2.541, 3.672, 9.486], [3.818, 4.448, 9.486], [-0.007, 3.67, 9.494], [1.271, 4.462, 9.501], [-2.546, 3.691, 9.493], [0.01, 7.317, 9.498], [-3.848, 8.071, 9.505], [-1.267, 4.488, 9.514], [1.292, 8.116, 9.537], [-1.276, 8.113, 9.578], [-0.67, 9.299, 11.278], [-3.47, 5.301, 11.298], [-1.113, 5.007, 11.358], [-4.261, 7.698, 11.363], [3.625, 4.448, 11.389], [1.259, 4.742, 11.396], [2.172, 2.498, 11.412], [-1.962, 7.28, 11.418], [-0.134, 2.795, 11.445], [2.645, 6.671, 11.479], [0.326, 6.935, 11.513], [-4.454, 6.297, 13.327], [-2.137, 5.952, 13.375], [3.458, 3.006, 13.393], [-3.04, 8.26, 13.435], [1.132, 3.323, 13.454], [-0.253, 1.35, 13.449], [0.189, 5.593, 13.458], [-0.722, 7.941, 13.448], [2.525, 5.275, 13.465], [-1.196, 3.644, 13.465], [1.595, 7.598, 13.465], [0.101, 4.244, 15.468], [-1.296, 2.271, 15.467], [2.425, 3.908, 15.462], [-0.836, 6.556, 15.446], [-2.222, 4.591, 15.448], [1.489, 6.223, 15.464], [-1.763, 8.85, 15.452], [-3.157, 6.874, 15.425], [0.562, 8.534, 15.444], [1.026, 1.94, 15.462], [4.745, 3.578, 15.434], [-0.933, 5.184, 17.459], [2.782, 6.823, 17.465], [1.391, 4.848, 17.467], [-1.863, 7.482, 17.468], [-3.255, 5.513, 17.457], [0.458, 7.158, 17.467], [2.321, 2.543, 17.477], [-4.183, 7.8, 17.465], [-0.467, 9.447, 17.471], [-0.002, 2.872, 17.471], [3.715, 4.513, 17.469], [-1.964, 6.116, 19.474], [1.749, 7.756, 19.474], [0.356, 5.787, 19.466], [-2.888, 8.407, 19.504], [-4.282, 6.435, 19.487], [-0.57, 8.087, 19.507], [1.293, 3.468, 19.476], [-0.102, 1.503, 19.484], [3.616, 3.137, 19.496], [-1.035, 3.805, 19.463], [2.681, 5.45, 19.471]]}, "structure_relaxed_in_r2scan": {"lattice_angstrom": [[5.11, 3.613, 0.0], [-5.11, 7.227, 0.0], [0.173, 3.837, 35.03]], "species": ["Ni", "Ni", "Ni", "Ni", "Ni", "Ni", "Ni", "Ni", "Ni", "Ni", "Ni", "Ni", "Ni", "Ni", "Ni", "Ni", "Ni", "Ni", "Ni", "Ni", "Ni", "Ni", "N", "N", "N", "N", "B", "B", "B", "N", "N", "B", "B", "B", "N", "N", "N", "N", "B", "N", "B", "B", "B", "B", "N", "B", "N", "N", "N", "N", "N", "B", "N", "B", "B", "B", "B", "B", "B", "N", "B", "B", "N", "B", "N", "B", "N", "B", "N", "N", "B", "B", "B", "N", "B", "N", "B", "N", "B", "N", "N", "N", "N", "N", "N", "N", "N", "N", "B", "B", "B", "B", "B", "B", "N", "N", "N", "N", "N", "N", "B", "B", "B", "B", "B", "B", "N", "N", "N", "N", "N", "N", "B", "B", "B", "B", "B", "B", "N", "N", "N", "N", "N", "N", "B", "B", "B", "B", "B", "B", "N", "N", "N", "N", "N", "N", "B", "B", "B", "B", "B", "B", "N", "N", "N", "N", "N", "N", "B", "B", "B", "B", "B", "B", "N", "N", "N", "N", "N", "N", "B", "B", "B", "B", "B", "B", "N", "N", "N", "N", "B", "N", "N", "B", "B", "B", "B", "B", "B", "B", "B", "B", "B", "N", "B", "N", "N", "N", "N", "N", "N", "B", "N", "B", "B", "N", "B", "B", "B", "N", "N", "N", "B", "B", "B", "N", "B", "N", "B", "B", "N", "N", "N", "N", "Ni", "Ni", "Ni", "Ni", "Ni", "Ni", "Ni", "Ni", "Ni", "Ni", "Ni", "Ni", "Ni", "Ni", "Ni", "Ni", "Ni", "Ni", "Ni", "Ni", "Ni", "Ni", "Ni", "Ni", "Ni", "Ni", "Ni", "Ni", "Ni", "Ni", "Ni", "Ni", "Ni", "Ni", "Ni", "Ni", "Ni", "Ni", "Ni", "Ni", "Ni", "Ni", "Ni", "Ni", "Ni", "Ni", "Ni", "Ni", "Ni", "Ni", "Ni", "Ni", "Ni", "Ni", "Ni"], "cartesian_positions_angstrom": [[0.061, 0.541, -13.512], [2.848, 4.479, -13.499], [-2.73, 7.44, -13.492], [-0.415, 7.115, -13.473], [1.439, 2.529, -13.477], [-1.338, 9.424, -13.467], [-0.888, 2.858, -13.465], [1.904, 6.798, -13.463], [0.995, 9.084, -13.429], [0.536, 4.801, -13.419], [-1.787, 5.125, -13.388], [4.11, 5.053, -11.528], [1.819, 5.39, -11.466], [1.311, 1.172, -11.508], [-1.479, 8.123, -11.478], [-0.067, 10.074, -11.401], [0.821, 7.803, -11.428], [2.684, 3.129, -11.388], [-2.826, 6.15, -11.398], [-0.489, 5.783, -11.397], [0.331, 3.434, -11.34], [-1.997, 3.8, -11.312], [2.566, 6.306, -9.575], [-0.013, 6.274, -9.526], [0.022, 2.71, -9.525], [2.57, 2.696, -9.506], [1.293, 1.9, -9.504], [-1.282, 9.11, -9.495], [-1.256, 1.904, -9.505], [-0.006, 9.894, -9.493], [-2.572, 6.263, -9.489], [1.268, 5.513, -9.466], [-3.85, 5.492, -9.466], [-1.298, 5.494, -9.448], [3.84, 4.526, -8.319], [1.288, 4.522, -8.308], [1.274, 0.897, -8.32], [-1.288, 8.108, -8.315], [-0.003, 0.024, -8.315], [1.264, 8.094, -8.311], [2.567, 3.643, -8.313], [-0.02, 7.233, -8.312], [-2.57, 7.244, -8.314], [-2.561, 3.622, -8.312], [-1.278, 4.493, -8.302], [0.012, 3.633, -8.305], [2.557, 2.718, -7.022], [-2.562, 6.321, -7.019], [-0.006, 6.316, -7.02], [2.56, 6.325, -7.028], [-0.003, 9.934, -7.021], [-1.282, 9.041, -7.026], [0.009, 2.713, -7.021], [-1.269, 1.816, -7.023], [1.283, 1.813, -7.028], [-3.837, 5.423, -7.019], [1.283, 5.431, -7.014], [-1.286, 5.423, -7.011], [-2.556, 7.229, -5.748], [1.279, 0.907, -5.754], [0.003, -0.0, -5.749], [2.558, 3.62, -5.749], [-1.276, 8.131, -5.754], [-0.002, 7.224, -5.747], [3.838, 4.521, -5.751], [0.003, 3.612, -5.746], [1.278, 8.128, -5.751], [-2.552, 3.613, -5.749], [1.276, 4.522, -5.747], [-1.275, 4.517, -5.746], [1.279, 1.805, -4.471], [-3.832, 5.421, -4.469], [-1.28, 9.034, -4.471], [-0.001, 9.937, -4.47], [-1.274, 1.808, -4.47], [-2.555, 6.326, -4.471], [-1.278, 5.422, -4.468], [2.554, 2.715, -4.473], [1.283, 5.422, -4.467], [0.004, 2.712, -4.47], [2.559, 6.328, -4.471], [0.002, 6.323, -4.47], [1.278, 8.13, -3.194], [1.278, 0.903, -3.194], [3.832, 4.517, -3.194], [-1.278, 4.517, -3.194], [-1.278, 8.13, -3.194], [1.278, 4.517, -3.194], [-2.555, 7.227, -3.194], [2.555, 3.613, -3.194], [0.0, 3.613, -3.194], [0.0, 7.227, -3.194], [-5.11, 7.227, -3.194], [-2.555, 3.613, -3.194], [-2.555, 6.323, -1.916], [2.555, 2.71, -1.916], [0.0, 2.71, -1.916], [0.0, 6.323, -1.916], [0.0, 9.936, -1.916], [2.555, 6.323, -1.916], [-1.278, 9.033, -1.916], [-1.278, 1.807, -1.916], [1.278, 5.42, -1.916], [-3.832, 5.42, -1.916], [1.278, 1.807, -1.916], [-1.278, 5.42, -1.916], [-1.278, 8.13, -0.639], [3.832, 4.517, -0.639], [1.278, 4.517, -0.639], [1.278, 8.13, -0.639], [1.278, 0.903, -0.639], [-1.278, 4.517, -0.639], [-5.11, 7.227, -0.639], [0.0, 3.613, -0.639], [-2.555, 3.613, -0.639], [-2.555, 7.227, -0.639], [2.555, 3.613, -0.639], [0.0, 7.227, -0.639], [0.0, 9.936, 0.639], [0.0, 2.71, 0.639], [2.555, 6.323, 0.639], [-2.555, 6.323, 0.639], [2.555, 2.71, 0.639], [0.0, 6.323, 0.639], [1.278, 1.807, 0.639], [1.278, 5.42, 0.639], [-1.278, 5.42, 0.639], [-1.278, 9.033, 0.639], [-1.278, 1.807, 0.639], [-3.832, 5.42, 0.639], [1.278, 0.903, 1.916], [1.278, 4.517, 1.916], [-1.278, 4.517, 1.916], [-1.278, 8.13, 1.916], [3.832, 4.517, 1.916], [1.278, 8.13, 1.916], [2.555, 3.613, 1.916], [-2.555, 3.613, 1.916], [0.0, 7.227, 1.916], [-5.11, 7.227, 1.916], [0.0, 3.613, 1.916], [-2.555, 7.227, 1.916], [2.555, 2.71, 3.194], [2.555, 6.323, 3.194], [0.0, 6.323, 3.194], [0.0, 9.936, 3.194], [0.0, 2.71, 3.194], [-2.555, 6.323, 3.194], [-1.278, 1.807, 3.194], [-1.278, 5.42, 3.194], [-3.832, 5.42, 3.194], [1.278, 1.807, 3.194], [1.278, 5.42, 3.194], [-1.278, 9.033, 3.194], [1.28, 0.906, 4.468], [-1.28, 4.515, 4.467], [3.834, 4.516, 4.468], [-1.278, 8.129, 4.468], [1.279, 4.516, 4.469], [1.275, 8.131, 4.468], [0.003, 0.002, 4.467], [-2.558, 3.612, 4.471], [-2.555, 7.226, 4.468], [-0.0, 7.226, 4.47], [2.557, 3.612, 4.472], [-0.001, 3.613, 4.472], [-0.001, 9.934, 5.743], [-2.552, 6.322, 5.743], [2.556, 6.326, 5.753], [0.0, 6.326, 5.75], [-3.83, 5.421, 5.742], [2.555, 2.706, 5.752], [-0.003, 2.709, 5.753], [-1.277, 9.031, 5.744], [-1.274, 5.418, 5.746], [1.274, 1.806, 5.746], [-1.281, 1.805, 5.747], [1.278, 5.421, 5.748], [-0.003, 0.002, 7.009], [-2.557, 7.23, 7.009], [-2.55, 3.623, 7.025], [2.55, 3.616, 7.02], [0.002, 3.623, 7.023], [1.285, 8.136, 7.015], [0.007, 7.237, 7.021], [1.273, 0.9, 7.019], [3.828, 4.51, 7.018], [-1.272, 4.521, 7.02], [-1.28, 8.126, 7.022], [1.28, 4.52, 7.025], [-0.005, 2.687, 8.306], [-3.824, 5.434, 8.303], [-0.007, 9.905, 8.297], [-1.291, 9.038, 8.307], [-1.285, 1.82, 8.313], [2.541, 2.677, 8.311], [1.26, 1.812, 8.314], [-1.261, 5.444, 8.312], [1.284, 5.448, 8.32], [-2.544, 6.32, 8.303], [2.562, 6.32, 8.316], [0.01, 6.333, 8.319], [-0.021, 0.064, 9.451], [-2.568, 7.311, 9.461], [2.54, 3.68, 9.477], [3.818, 4.452, 9.488], [0.003, 3.681, 9.496], [1.278, 4.474, 9.496], [-2.534, 3.703, 9.502], [0.022, 7.324, 9.501], [-3.848, 8.068, 9.511], [-1.256, 4.498, 9.506], [1.305, 8.127, 9.531], [-1.267, 8.109, 9.57], [-0.63, 9.282, 11.31], [-3.422, 5.307, 11.322], [-1.076, 5.001, 11.372], [-4.254, 7.677, 11.396], [3.629, 4.421, 11.4], [1.278, 4.725, 11.402], [2.187, 2.45, 11.43], [-1.937, 7.284, 11.443], [-0.122, 2.758, 11.461], [2.666, 6.654, 11.508], [0.354, 6.935, 11.533], [-4.435, 6.286, 13.371], [-2.111, 5.951, 13.402], [3.468, 2.998, 13.41], [-3.019, 8.248, 13.469], [1.153, 3.316, 13.472], [-0.235, 1.343, 13.47], [0.214, 5.595, 13.475], [-0.695, 7.93, 13.483], [2.545, 5.276, 13.483], [-1.167, 3.643, 13.488], [1.622, 7.596, 13.493], [0.114, 4.241, 15.49], [-1.281, 2.263, 15.499], [2.438, 3.905, 15.49], [-0.821, 6.546, 15.488], [-2.209, 4.584, 15.48], [1.504, 6.215, 15.497], [-1.746, 8.841, 15.491], [-3.144, 6.864, 15.467], [0.577, 8.523, 15.482], [1.042, 1.929, 15.496], [4.757, 3.569, 15.465], [-0.934, 5.167, 17.507], [2.783, 6.809, 17.509], [1.389, 4.838, 17.51], [-1.863, 7.465, 17.516], [-3.255, 5.497, 17.506], [0.459, 7.142, 17.515], [2.318, 2.537, 17.516], [-4.183, 7.791, 17.512], [-0.47, 9.436, 17.513], [-0.004, 2.868, 17.511], [3.714, 4.505, 17.509], [-1.981, 6.102, 19.529], [1.736, 7.732, 19.533], [0.339, 5.768, 19.522], [-2.901, 8.395, 19.554], [-4.301, 6.42, 19.54], [-0.58, 8.072, 19.563], [1.276, 3.449, 19.536], [-0.117, 1.488, 19.535], [3.598, 3.127, 19.543], [-1.049, 3.782, 19.529], [2.666, 5.43, 19.527]]}}, {"contact_face": "(111)", "contact_strains_percent": [6.0, -5.0], "area_angstrom2": 36.9, "formula": "B64N64Ni49", "electron_barrier_eV": 2.95, "hole_barrier_eV": 2.84, "interface_energy_J_per_m2": 3.66, "k_mesh": [6, 4, 1], "largest_force_eV_per_angstrom": 0.277, "relaxation_settled": true, "thickest_mixed_layer_angstrom": 0.0, "contact_atoms": 49, "contact_atoms_over_3.6_angstrom_from_the_semiconductors": 35, "structure_from_the_learned_potential": {"lattice_angstrom": [[2.555, 3.613, 0.0], [-7.665, 3.613, 0.0], [1.857, -2.266, 34.601]], "species": ["Ni", "Ni", "Ni", "Ni", "Ni", "Ni", "Ni", "Ni", "Ni", "Ni", "Ni", "Ni", "Ni", "Ni", "N", "N", "N", "B", "N", "B", "B", "B", "B", "N", "N", "N", "N", "B", "B", "B", "N", "N", "N", "B", "N", "B", "B", "B", "B", "B", "B", "B", "N", "N", "N", "N", "B", "B", "N", "B", "B", "N", "N", "N", "N", "N", "N", "N", "B", "B", "B", "B", "N", "N", "N", "N", "B", "B", "B", "B", "N", "N", "N", "N", "B", "B", "B", "B", "N", "N", "N", "N", "B", "B", "B", "B", "N", "N", "N", "N", "B", "B", "B", "B", "N", "N", "N", "N", "B", "B", "B", "B", "N", "N", "N", "B", "N", "B", "B", "B", "N", "B", "N", "B", "N", "N", "B", "B", "B", "B", "B", "N", "B", "N", "N", "N", "B", "B", "N", "B", "N", "B", "N", "N", "B", "B", "B", "N", "B", "N", "N", "N", "Ni", "Ni", "Ni", "Ni", "Ni", "Ni", "Ni", "Ni", "Ni", "Ni", "Ni", "Ni", "Ni", "Ni", "Ni", "Ni", "Ni", "Ni", "Ni", "Ni", "Ni", "Ni", "Ni", "Ni", "Ni", "Ni", "Ni", "Ni", "Ni", "Ni", "Ni", "Ni", "Ni", "Ni", "Ni"], "cartesian_positions_angstrom": [[0.255, 4.349, -13.429], [-1.909, 3.347, -13.41], [-4.077, 2.38, -13.376], [-5.57, 6.463, -13.312], [-0.099, 1.749, -13.34], [-5.909, 3.925, -13.284], [-3.7, 4.937, -13.255], [-1.217, 4.644, -11.464], [-1.63, 1.905, -11.485], [0.459, 3.035, -11.386], [-5.466, 2.627, -11.354], [-5.235, 5.126, -11.274], [-3.255, 3.634, -11.269], [0.205, 0.374, -11.202], [-2.573, 2.67, -9.562], [-5.096, 6.292, -9.554], [0.019, 2.677, -9.52], [-3.838, 1.844, -9.504], [-5.122, 2.625, -9.485], [1.278, 1.871, -9.487], [-3.838, 5.47, -9.466], [-1.266, 1.902, -9.473], [-2.554, 3.605, -8.301], [-3.841, 4.474, -8.309], [-1.275, 0.892, -8.314], [-1.276, 4.482, -8.31], [-6.388, 4.496, -8.305], [-5.118, 3.608, -8.299], [0.007, 3.619, -8.299], [0.001, 0.009, -8.293], [-2.558, 2.697, -7.024], [-5.112, 6.314, -7.026], [0.001, 2.705, -7.015], [-3.836, 1.8, -7.015], [-5.117, 2.696, -7.021], [-3.835, 5.41, -7.012], [-1.276, 1.809, -7.008], [1.276, 1.806, -7.005], [0.001, -0.006, -5.745], [-2.56, 3.606, -5.745], [-5.11, 3.599, -5.74], [0.003, 3.608, -5.739], [-1.28, 4.505, -5.752], [-1.275, 0.898, -5.748], [-3.839, 4.509, -5.748], [-6.385, 4.507, -5.745], [-3.829, 1.798, -4.467], [-3.835, 5.413, -4.464], [-5.111, 6.32, -4.472], [1.277, 1.803, -4.464], [-1.28, 1.802, -4.465], [-2.556, 2.709, -4.472], [-5.11, 2.7, -4.468], [-0.004, 2.706, -4.469], [-3.832, 4.517, -3.194], [-1.278, 4.517, -3.194], [-6.387, 4.517, -3.194], [-1.278, 0.903, -3.194], [-5.11, 3.613, -3.194], [-2.555, 3.613, -3.194], [-7.665, 3.613, -3.194], [0.0, 3.613, -3.194], [-5.11, 2.71, -1.916], [-2.555, 2.71, -1.916], [-5.11, 6.323, -1.916], [0.0, 2.71, -1.916], [-3.832, 5.42, -1.916], [-3.832, 1.807, -1.916], [-6.387, 5.42, -1.916], [-1.278, 1.807, -1.916], [-3.832, 4.517, -0.639], [-1.278, 4.517, -0.639], [-6.387, 4.517, -0.639], [-1.278, 0.903, -0.639], [-5.11, 3.613, -0.639], [-2.555, 3.613, -0.639], [-7.665, 3.613, -0.639], [0.0, 3.613, -0.639], [-5.11, 2.71, 0.639], [-2.555, 2.71, 0.639], [-5.11, 6.323, 0.639], [0.0, 2.71, 0.639], [-3.832, 5.42, 0.639], [-1.278, 5.42, 0.639], [-6.387, 5.42, 0.639], [-1.278, 1.807, 0.639], [-3.832, 4.517, 1.916], [-1.278, 4.517, 1.916], [-6.387, 4.517, 1.916], [-1.278, 0.903, 1.916], [-5.11, 3.613, 1.916], [-2.555, 3.613, 1.916], [-7.665, 3.613, 1.916], [0.0, 3.613, 1.916], [-5.11, 2.71, 3.194], [-2.555, 2.71, 3.194], [-5.11, 6.323, 3.194], [0.0, 2.71, 3.194], [-3.832, 5.42, 3.194], [-1.278, 5.42, 3.194], [-6.387, 5.42, 3.194], [-1.278, 1.807, 3.194], [-3.83, 4.516, 4.47], [-1.274, 0.907, 4.475], [-6.386, 4.514, 4.471], [0.005, 3.616, 4.461], [-1.277, 4.513, 4.468], [-2.553, 3.612, 4.462], [0.002, -0.001, 4.463], [-5.105, 3.613, 4.463], [0.008, 2.711, 5.744], [1.285, 1.806, 5.74], [-5.104, 6.32, 5.746], [-1.272, 1.812, 5.743], [-2.555, 2.708, 5.744], [-5.109, 2.7, 5.741], [-3.83, 5.412, 5.741], [-3.828, 1.801, 5.736], [0.011, 0.005, 7.005], [0.011, 3.628, 7.003], [-5.114, 3.607, 7.003], [-1.262, 0.904, 7.014], [-2.547, 3.613, 7.012], [-3.835, 4.5, 7.012], [-6.384, 4.52, 7.024], [-1.271, 4.515, 7.019], [-1.26, 1.83, 8.29], [1.283, 1.824, 8.292], [-5.102, 6.307, 8.303], [-3.831, 1.812, 8.3], [-2.548, 2.683, 8.305], [-3.842, 5.408, 8.295], [-5.126, 2.671, 8.301], [0.012, 2.715, 8.31], [0.014, 3.731, 9.47], [-5.119, 3.666, 9.461], [0.003, 0.068, 9.486], [-3.851, 4.436, 9.493], [-2.562, 3.663, 9.499], [-1.249, 0.886, 9.506], [-6.374, 4.491, 9.554], [-1.298, 4.494, 9.556], [1.509, 2.171, 11.189], [-1.946, 5.402, 11.287], [-6.47, 3.296, 11.267], [-0.794, 1.242, 11.355], [-4.189, 4.404, 11.366], [-2.457, 2.851, 11.457], [-0.296, 3.703, 11.492], [2.199, 3.418, 13.245], [-3.574, 5.594, 13.309], [-5.779, 4.498, 13.302], [0.036, 2.371, 13.345], [-3.958, 2.986, 13.359], [-1.772, 4.026, 13.417], [-2.149, 1.409, 13.415], [-1.43, 2.637, 15.357], [0.746, 3.634, 15.32], [-3.261, 4.198, 15.338], [-1.058, 5.227, 15.368], [-5.102, 5.708, 15.278], [-5.45, 3.141, 15.318], [0.366, 1.036, 15.28], [-2.91, 2.83, 17.336], [-0.722, 3.849, 17.331], [-4.754, 4.348, 17.287], [-2.548, 5.394, 17.322], [1.076, 2.264, 17.266], [-6.954, 3.295, 17.264], [-1.101, 1.256, 17.294], [-4.404, 2.993, 19.3], [-2.197, 4.034, 19.336], [-6.252, 4.495, 19.237], [-4.047, 5.545, 19.259], [-0.392, 2.473, 19.277], [1.782, 3.483, 19.228], [-2.57, 1.47, 19.306]]}, "structure_relaxed_in_r2scan": {"lattice_angstrom": [[2.555, 3.613, 0.0], [-7.665, 3.613, 0.0], [2.046, -2.271, 34.69]], "species": ["Ni", "Ni", "Ni", "Ni", "Ni", "Ni", "Ni", "Ni", "Ni", "Ni", "Ni", "Ni", "Ni", "Ni", "N", "N", "N", "B", "N", "B", "B", "B", "B", "N", "N", "N", "N", "B", "B", "B", "N", "N", "N", "B", "N", "B", "B", "B", "B", "B", "B", "B", "N", "N", "N", "N", "B", "B", "N", "B", "B", "N", "N", "N", "N", "N", "N", "N", "B", "B", "B", "B", "N", "N", "N", "N", "B", "B", "B", "B", "N", "N", "N", "N", "B", "B", "B", "B", "N", "N", "N", "N", "B", "B", "B", "B", "N", "N", "N", "N", "B", "B", "B", "B", "N", "N", "N", "N", "B", "B", "B", "B", "N", "N", "N", "B", "N", "B", "B", "B", "N", "B", "N", "B", "N", "N", "B", "B", "B", "B", "B", "N", "B", "N", "N", "N", "B", "B", "N", "B", "N", "B", "N", "N", "B", "B", "B", "N", "B", "N", "N", "N", "Ni", "Ni", "Ni", "Ni", "Ni", "Ni", "Ni", "Ni", "Ni", "Ni", "Ni", "Ni", "Ni", "Ni", "Ni", "Ni", "Ni", "Ni", "Ni", "Ni", "Ni", "Ni", "Ni", "Ni", "Ni", "Ni", "Ni", "Ni", "Ni", "Ni", "Ni", "Ni", "Ni", "Ni", "Ni"], "cartesian_positions_angstrom": [[0.212, 4.41, -13.427], [-1.961, 3.399, -13.423], [-4.133, 2.411, -13.401], [-5.611, 6.516, -13.329], [-0.159, 1.804, -13.327], [-5.962, 3.971, -13.317], [-3.764, 4.964, -13.319], [-1.238, 4.664, -11.48], [-1.665, 1.984, -11.467], [0.473, 3.085, -11.383], [-5.511, 2.641, -11.386], [-5.267, 5.14, -11.302], [-3.317, 3.699, -11.294], [0.193, 0.43, -11.205], [-2.562, 2.686, -9.569], [-5.096, 6.311, -9.559], [0.026, 2.695, -9.507], [-3.833, 1.867, -9.514], [-5.117, 2.655, -9.498], [1.278, 1.889, -9.486], [-3.827, 5.496, -9.472], [-1.252, 1.917, -9.468], [-2.545, 3.626, -8.32], [-3.832, 4.502, -8.313], [-1.265, 0.912, -8.31], [-1.269, 4.504, -8.312], [-6.378, 4.511, -8.306], [-5.108, 3.626, -8.314], [0.014, 3.642, -8.31], [0.006, 0.025, -8.307], [-2.551, 2.712, -7.027], [-5.105, 6.331, -7.028], [0.01, 2.718, -7.017], [-3.83, 1.811, -7.023], [-5.107, 2.711, -7.021], [-3.828, 5.427, -7.016], [-1.27, 1.822, -7.014], [1.284, 1.815, -7.014], [0.005, 0.004, -5.743], [-2.554, 3.616, -5.747], [-5.105, 3.614, -5.746], [0.005, 3.621, -5.744], [-1.276, 4.52, -5.748], [-1.27, 0.91, -5.749], [-3.83, 4.52, -5.749], [-6.382, 4.518, -5.746], [-3.825, 1.808, -4.468], [-3.828, 5.42, -4.467], [-5.104, 6.324, -4.47], [1.283, 1.808, -4.467], [-1.272, 1.807, -4.467], [-2.548, 2.712, -4.471], [-5.104, 2.709, -4.471], [0.005, 2.712, -4.47], [-3.832, 4.517, -3.194], [-1.278, 4.517, -3.194], [-6.387, 4.517, -3.194], [-1.278, 0.903, -3.194], [-5.11, 3.613, -3.194], [-2.555, 3.613, -3.194], [-7.665, 3.613, -3.194], [0.0, 3.613, -3.194], [-5.11, 2.71, -1.916], [-2.555, 2.71, -1.916], [-5.11, 6.323, -1.916], [0.0, 2.71, -1.916], [-3.832, 5.42, -1.916], [-3.832, 1.807, -1.916], [-6.387, 5.42, -1.916], [-1.278, 1.807, -1.916], [-3.832, 4.517, -0.639], [-1.278, 4.517, -0.639], [-6.387, 4.517, -0.639], [-1.278, 0.903, -0.639], [-5.11, 3.613, -0.639], [-2.555, 3.613, -0.639], [-7.665, 3.613, -0.639], [0.0, 3.613, -0.639], [-5.11, 2.71, 0.639], [-2.555, 2.71, 0.639], [-5.11, 6.323, 0.639], [0.0, 2.71, 0.639], [-3.832, 5.42, 0.639], [-1.278, 5.42, 0.639], [-6.387, 5.42, 0.639], [-1.278, 1.807, 0.639], [-3.832, 4.517, 1.916], [-1.278, 4.517, 1.916], [-6.387, 4.517, 1.916], [-1.278, 0.903, 1.916], [-5.11, 3.613, 1.916], [-2.555, 3.613, 1.916], [-7.665, 3.613, 1.916], [0.0, 3.613, 1.916], [-5.11, 2.71, 3.194], [-2.555, 2.71, 3.194], [-5.11, 6.323, 3.194], [0.0, 2.71, 3.194], [-3.832, 5.42, 3.194], [-1.278, 5.42, 3.194], [-6.387, 5.42, 3.194], [-1.278, 1.807, 3.194], [-3.835, 4.514, 4.468], [-1.282, 0.9, 4.465], [-6.389, 4.521, 4.47], [-0.006, 3.613, 4.467], [-1.281, 4.517, 4.469], [-2.556, 3.614, 4.466], [0.001, 0.002, 4.466], [-5.115, 3.613, 4.47], [-0.001, 2.71, 5.744], [1.276, 1.808, 5.746], [-5.111, 6.321, 5.74], [-1.281, 1.807, 5.741], [-2.561, 2.71, 5.744], [-5.113, 2.706, 5.749], [-3.835, 5.416, 5.744], [-3.836, 1.804, 5.747], [-0.005, -0.001, 7.01], [-0.001, 3.62, 7.013], [-5.111, 3.613, 7.016], [-1.277, 0.905, 7.014], [-2.558, 3.612, 7.021], [-3.834, 4.512, 7.021], [-6.393, 4.512, 7.023], [-1.28, 4.515, 7.025], [-1.276, 1.824, 8.307], [1.276, 1.814, 8.305], [-5.114, 6.306, 8.303], [-3.829, 1.812, 8.32], [-2.554, 2.691, 8.308], [-3.841, 5.422, 8.316], [-5.118, 2.684, 8.31], [0.004, 2.698, 8.299], [0.017, 3.703, 9.465], [-5.111, 3.676, 9.471], [-0.014, 0.066, 9.477], [-3.845, 4.448, 9.505], [-2.556, 3.666, 9.51], [-1.261, 0.873, 9.499], [-6.385, 4.483, 9.557], [-1.288, 4.493, 9.567], [1.436, 2.222, 11.191], [-2.073, 5.45, 11.314], [-6.548, 3.319, 11.286], [-0.835, 1.265, 11.364], [-4.274, 4.411, 11.396], [-2.539, 2.845, 11.484], [-0.398, 3.753, 11.459], [2.166, 3.468, 13.287], [-3.622, 5.63, 13.32], [-5.836, 4.541, 13.326], [-0.014, 2.45, 13.342], [-4.005, 3.011, 13.392], [-1.826, 4.06, 13.421], [-2.196, 1.434, 13.42], [-1.433, 2.658, 15.367], [0.754, 3.665, 15.349], [-3.264, 4.232, 15.363], [-1.065, 5.246, 15.388], [-5.089, 5.751, 15.319], [-5.45, 3.181, 15.354], [0.377, 1.091, 15.321], [-2.865, 2.859, 17.357], [-0.681, 3.877, 17.355], [-4.702, 4.385, 17.339], [-2.502, 5.432, 17.354], [1.134, 2.306, 17.326], [-6.899, 3.339, 17.324], [-1.054, 1.293, 17.336], [-4.316, 3.026, 19.356], [-2.113, 4.072, 19.372], [-6.145, 4.549, 19.315], [-3.952, 5.591, 19.325], [-0.301, 2.519, 19.325], [1.884, 3.534, 19.293], [-2.486, 1.499, 19.345]]}}, {"contact_face": "(100)", "contact_strains_percent": [3.9, -2.0], "area_angstrom2": 55.4, "formula": "B96N96Ni72", "electron_barrier_eV": 3.11, "hole_barrier_eV": 2.67, "interface_energy_J_per_m2": 3.86, "k_mesh": [4, 4, 1], "largest_force_eV_per_angstrom": 0.344, "relaxation_settled": true, "thickest_mixed_layer_angstrom": 0.0, "contact_atoms": 72, "contact_atoms_over_3.6_angstrom_from_the_semiconductors": 48, "structure_from_the_learned_potential": {"lattice_angstrom": [[2.555, 7.227, 0.0], [-7.665, 0.0, 0.0], [-2.845, -2.626, 34.525]], "species": ["Ni", "Ni", "Ni", "Ni", "Ni", "Ni", "Ni", "Ni", "Ni", "Ni", "Ni", "Ni", "Ni", "Ni", "Ni", "Ni", "Ni", "Ni", "N", "N", "B", "N", "N", "N", "B", "N", "B", "B", "B", "B", "N", "N", "B", "N", "N", "B", "B", "B", "B", "N", "N", "B", "N", "N", "N", "N", "N", "B", "B", "B", "N", "B", "B", "B", "B", "B", "B", "B", "N", "N", "N", "N", "B", "B", "N", "N", "N", "B", "B", "N", "B", "N", "B", "N", "N", "B", "B", "N", "N", "N", "N", "N", "N", "N", "B", "B", "B", "B", "B", "B", "N", "N", "N", "N", "N", "N", "B", "B", "B", "B", "B", "B", "N", "N", "N", "N", "N", "N", "B", "B", "B", "B", "B", "B", "N", "N", "N", "N", "N", "N", "B", "B", "B", "B", "B", "B", "N", "N", "N", "N", "N", "N", "B", "B", "B", "B", "B", "B", "N", "N", "N", "N", "N", "N", "B", "B", "B", "B", "B", "B", "N", "N", "N", "N", "N", "B", "B", "N", "B", "B", "B", "B", "N", "N", "N", "B", "N", "N", "N", "B", "B", "B", "B", "B", "B", "B", "B", "B", "B", "B", "N", "N", "N", "N", "N", "N", "N", "B", "N", "B", "B", "N", "B", "N", "B", "B", "N", "N", "B", "B", "B", "B", "N", "B", "N", "N", "B", "N", "N", "N", "Ni", "Ni", "Ni", "Ni", "Ni", "Ni", "Ni", "Ni", "Ni", "Ni", "Ni", "Ni", "Ni", "Ni", "Ni", "Ni", "Ni", "Ni", "Ni", "Ni", "Ni", "Ni", "Ni", "Ni", "Ni", "Ni", "Ni", "Ni", "Ni", "Ni", "Ni", "Ni", "Ni", "Ni", "Ni", "Ni", "Ni", "Ni", "Ni", "Ni", "Ni", "Ni", "Ni", "Ni", "Ni", "Ni", "Ni", "Ni", "Ni", "Ni", "Ni", "Ni", "Ni", "Ni"], "cartesian_positions_angstrom": [[-3.011, 0.044, -13.077], [-5.291, 0.879, -13.059], [-2.088, 2.562, -13.054], [1.847, 6.515, -13.023], [0.182, 1.732, -13.021], [-4.363, 3.402, -13.009], [1.017, 4.177, -13.007], [-1.296, 4.885, -13.004], [-3.557, 5.694, -12.974], [-3.67, 1.645, -11.503], [-1.446, 0.967, -11.434], [-2.08, 6.608, -11.35], [-5.835, 2.504, -11.341], [0.18, 5.731, -11.306], [-0.446, 3.324, -11.296], [-5.112, 4.956, -11.22], [-6.934, 0.191, -11.219], [-2.779, 4.033, -11.14], [-5.053, 6.284, -9.59], [-2.595, 2.733, -9.558], [-1.311, 1.903, -9.519], [-2.514, 6.26, -9.521], [-5.153, 2.656, -9.516], [-0.033, 2.689, -9.513], [-3.791, 5.454, -9.487], [0.028, 6.263, -9.491], [1.309, 5.51, -9.461], [-3.856, 1.917, -9.465], [-6.429, 1.886, -9.449], [-1.242, 5.502, -9.418], [-1.28, 0.885, -8.319], [-3.826, 0.888, -8.317], [-7.657, -0.001, -8.303], [-6.391, 0.867, -8.3], [1.287, 4.492, -8.307], [-2.545, 0.014, -8.307], [-5.098, -0.0, -8.303], [-5.12, 3.615, -8.299], [-0.006, 3.615, -8.29], [-1.278, 4.485, -8.29], [-3.839, 4.491, -8.285], [-2.567, 3.616, -8.278], [-5.113, 6.311, -7.024], [-5.107, 2.7, -7.017], [-2.556, 6.323, -7.014], [0.002, 6.321, -7.017], [0.0, 2.703, -7.012], [-3.83, 5.416, -7.0], [-1.277, 1.803, -7.005], [-3.833, 1.794, -6.998], [-2.558, 2.698, -7.012], [1.276, 5.411, -7.005], [-6.387, 1.803, -6.996], [-1.276, 5.422, -6.994], [-5.114, 3.613, -5.736], [-0.003, 0.0, -5.741], [-2.558, -0.003, -5.738], [-5.114, -0.003, -5.731], [-1.282, 0.899, -5.745], [-3.837, 0.896, -5.739], [-3.837, 4.513, -5.743], [-1.281, 4.512, -5.745], [-2.557, 3.611, -5.731], [-0.002, 3.611, -5.733], [-6.391, 0.899, -5.745], [1.273, 4.513, -5.743], [-5.114, 6.317, -4.474], [-1.276, 1.807, -4.465], [-3.839, 1.806, -4.465], [-5.116, 2.707, -4.468], [-1.278, 5.418, -4.467], [-0.004, 6.32, -4.468], [-6.387, 1.802, -4.464], [-2.559, 2.7, -4.467], [-2.554, 6.317, -4.465], [1.274, 5.42, -4.467], [-3.833, 5.422, -4.466], [0.003, 2.704, -4.466], [-1.278, 4.517, -3.194], [-3.832, 0.903, -3.194], [1.278, 4.517, -3.194], [-1.278, 0.903, -3.194], [-3.832, 4.517, -3.194], [-6.387, 0.903, -3.194], [-2.555, 0.0, -3.194], [-2.555, 3.613, -3.194], [-7.665, 0.0, -3.194], [0.0, 3.613, -3.194], [-5.11, 0.0, -3.194], [-5.11, 3.613, -3.194], [0.0, 6.323, -1.916], [-2.555, 2.71, -1.916], [-5.11, 6.323, -1.916], [0.0, 2.71, -1.916], [-2.555, 6.323, -1.916], [-5.11, 2.71, -1.916], [-1.278, 1.807, -1.916], [-1.278, 5.42, -1.916], [-6.387, 1.807, -1.916], [1.278, 5.42, -1.916], [-3.832, 1.807, -1.916], [-3.832, 5.42, -1.916], [-1.278, 0.903, -0.639], [-1.278, 4.517, -0.639], [-6.387, 0.903, -0.639], [1.278, 4.517, -0.639], [-3.832, 0.903, -0.639], [-3.832, 4.517, -0.639], [0.0, 3.613, -0.639], [0.0, 7.227, -0.639], [-5.11, 3.613, -0.639], [-5.11, 7.227, -0.639], [-2.555, 3.613, -0.639], [-2.555, 7.227, -0.639], [0.0, 2.71, 0.639], [0.0, 6.323, 0.639], [-5.11, 2.71, 0.639], [-5.11, 6.323, 0.639], [-2.555, 2.71, 0.639], [-2.555, 6.323, 0.639], [1.278, 5.42, 0.639], [-1.278, 1.807, 0.639], [-3.832, 5.42, 0.639], [-6.387, 1.807, 0.639], [-1.278, 5.42, 0.639], [-3.832, 1.807, 0.639], [1.278, 4.517, 1.916], [-1.278, 0.903, 1.916], [-3.832, 4.517, 1.916], [-6.387, 0.903, 1.916], [-1.278, 4.517, 1.916], [-3.832, 0.903, 1.916], [-7.665, 0.0, 1.916], [0.0, 3.613, 1.916], [-5.11, 0.0, 1.916], [-5.11, 3.613, 1.916], [-2.555, 0.0, 1.916], [-2.555, 3.613, 1.916], [-5.11, 6.323, 3.194], [0.0, 2.71, 3.194], [-2.555, 6.323, 3.194], [-5.11, 2.71, 3.194], [0.0, 6.323, 3.194], [-2.555, 2.71, 3.194], [-6.387, 1.807, 3.194], [1.278, 5.42, 3.194], [-3.832, 1.807, 3.194], [-3.832, 5.42, 3.194], [-1.278, 1.807, 3.194], [-1.278, 5.42, 3.194], [1.276, 4.514, 4.471], [-6.385, 0.9, 4.465], [-3.833, 4.511, 4.466], [-3.834, 0.901, 4.467], [-1.271, 4.516, 4.47], [-5.11, 3.613, 4.468], [-2.55, 3.619, 4.464], [-1.277, 0.902, 4.472], [-5.108, -0.002, 4.468], [0.002, 3.612, 4.47], [-7.663, 0.001, 4.466], [-2.554, 0.0, 4.468], [-5.109, 2.703, 5.744], [0.001, 2.702, 5.743], [-5.102, 6.318, 5.74], [-3.828, 1.804, 5.734], [0.0, 6.317, 5.744], [-2.551, 6.315, 5.743], [-2.548, 2.702, 5.734], [-1.271, 1.802, 5.739], [-3.827, 5.415, 5.734], [-6.386, 1.801, 5.737], [1.282, 5.424, 5.743], [-1.273, 5.418, 5.741], [-7.656, -0.01, 6.995], [-2.554, 3.614, 6.986], [-5.113, 3.607, 7.004], [-2.555, -0.009, 7.006], [0.002, 3.608, 7.002], [-5.112, -0.004, 6.998], [-1.273, 0.885, 7.007], [-6.387, 0.895, 7.018], [-3.832, 0.89, 7.01], [-3.836, 4.508, 7.009], [-1.277, 4.511, 7.017], [1.275, 4.507, 7.025], [-5.108, 2.679, 8.283], [-3.84, 1.802, 8.279], [-2.553, 2.674, 8.279], [-6.39, 1.804, 8.3], [-1.275, 1.805, 8.287], [-5.117, 6.286, 8.302], [-3.828, 5.408, 8.306], [0.019, 2.687, 8.302], [-1.27, 5.435, 8.306], [1.279, 5.421, 8.3], [-0.007, 6.304, 8.319], [-2.556, 6.303, 8.305], [-2.512, 3.689, 9.415], [-0.041, 0.079, 9.449], [0.031, 3.702, 9.46], [-5.137, 0.095, 9.465], [-1.247, 4.458, 9.489], [-5.066, 3.643, 9.487], [-6.427, 0.843, 9.516], [-1.311, 0.88, 9.512], [-2.588, 0.092, 9.518], [-3.786, 4.44, 9.52], [-3.879, 0.913, 9.553], [1.335, 4.474, 9.581], [-4.056, 2.212, 11.136], [-5.66, 5.599, 11.214], [-6.388, 3.137, 11.213], [-1.724, 1.502, 11.295], [-1.1, 3.909, 11.3], [-7.116, 0.685, 11.338], [-3.361, 4.787, 11.346], [-0.173, 6.376, 11.425], [-2.398, 7.053, 11.502], [-4.838, 3.873, 12.97], [-2.577, 3.066, 13.003], [-0.263, 2.357, 13.005], [-5.644, 1.581, 13.009], [1.453, 7.138, 13.02], [0.565, 4.694, 13.016], [-3.37, 0.742, 13.053], [-4.019, 6.286, 13.056], [-1.736, 5.45, 13.072], [-6.381, 3.119, 14.73], [-4.111, 2.31, 14.738], [-1.826, 1.512, 14.728], [-7.226, 0.718, 14.702], [-2.415, 7.127, 14.694], [-0.141, 6.313, 14.706], [-5.547, 5.499, 14.713], [-3.288, 4.679, 14.727], [-0.999, 3.898, 14.73], [-5.678, 1.49, 16.412], [-3.405, 0.683, 16.406], [1.426, 7.119, 16.405], [-3.975, 6.317, 16.404], [-1.71, 5.516, 16.407], [0.563, 4.721, 16.419], [-4.831, 3.915, 16.43], [-2.555, 3.107, 16.429], [-0.279, 2.303, 16.421], [-2.413, 7.11, 18.112], [-0.139, 6.321, 18.113], [-5.537, 5.522, 18.121], [-3.271, 4.717, 18.119], [-0.999, 3.916, 18.108], [-6.394, 3.104, 18.098], [-4.117, 2.292, 18.093], [-1.84, 1.493, 18.097], [-7.238, 0.688, 18.107], [-1.702, 5.512, 19.816], [0.556, 4.698, 19.807], [-4.851, 3.873, 19.792], [-2.564, 3.09, 19.79], [-0.28, 2.311, 19.794], [-5.674, 1.502, 19.787], [-3.388, 0.706, 19.796], [1.431, 7.141, 19.82], [-3.977, 6.325, 19.83]]}, "structure_relaxed_in_r2scan": {"lattice_angstrom": [[2.555, 7.227, 0.0], [-7.665, 0.0, 0.0], [-2.855, -2.715, 34.711]], "species": ["Ni", "Ni", "Ni", "Ni", "Ni", "Ni", "Ni", "Ni", "Ni", "Ni", "Ni", "Ni", "Ni", "Ni", "Ni", "Ni", "Ni", "Ni", "N", "N", "B", "N", "N", "N", "B", "N", "B", "B", "B", "B", "N", "N", "B", "N", "N", "B", "B", "B", "B", "N", "N", "B", "N", "N", "N", "N", "N", "B", "B", "B", "N", "B", "B", "B", "B", "B", "B", "B", "N", "N", "N", "N", "B", "B", "N", "N", "N", "B", "B", "N", "B", "N", "B", "N", "N", "B", "B", "N", "N", "N", "N", "N", "N", "N", "B", "B", "B", "B", "B", "B", "N", "N", "N", "N", "N", "N", "B", "B", "B", "B", "B", "B", "N", "N", "N", "N", "N", "N", "B", "B", "B", "B", "B", "B", "N", "N", "N", "N", "N", "N", "B", "B", "B", "B", "B", "B", "N", "N", "N", "N", "N", "N", "B", "B", "B", "B", "B", "B", "N", "N", "N", "N", "N", "N", "B", "B", "B", "B", "B", "B", "N", "N", "N", "N", "N", "B", "B", "N", "B", "B", "B", "B", "N", "N", "N", "B", "N", "N", "N", "B", "B", "B", "B", "B", "B", "B", "B", "B", "B", "B", "N", "N", "N", "N", "N", "N", "N", "B", "N", "B", "B", "N", "B", "N", "B", "B", "N", "N", "B", "B", "B", "B", "N", "B", "N", "N", "B", "N", "N", "N", "Ni", "Ni", "Ni", "Ni", "Ni", "Ni", "Ni", "Ni", "Ni", "Ni", "Ni", "Ni", "Ni", "Ni", "Ni", "Ni", "Ni", "Ni", "Ni", "Ni", "Ni", "Ni", "Ni", "Ni", "Ni", "Ni", "Ni", "Ni", "Ni", "Ni", "Ni", "Ni", "Ni", "Ni", "Ni", "Ni", "Ni", "Ni", "Ni", "Ni", "Ni", "Ni", "Ni", "Ni", "Ni", "Ni", "Ni", "Ni", "Ni", "Ni", "Ni", "Ni", "Ni", "Ni"], "cartesian_positions_angstrom": [[-3.002, 0.115, -13.106], [-5.268, 0.946, -13.082], [-2.07, 2.634, -13.086], [1.856, 6.582, -13.049], [0.195, 1.792, -13.058], [-4.347, 3.484, -13.043], [1.028, 4.236, -13.049], [-1.282, 4.956, -13.049], [-3.543, 5.764, -13.006], [-3.646, 1.722, -11.52], [-1.435, 1.011, -11.475], [-2.046, 6.677, -11.366], [-5.819, 2.595, -11.353], [0.198, 5.766, -11.343], [-0.463, 3.373, -11.311], [-5.112, 5.014, -11.252], [-6.89, 0.297, -11.222], [-2.776, 4.112, -11.162], [-5.044, 6.29, -9.592], [-2.602, 2.74, -9.564], [-1.311, 1.912, -9.543], [-2.515, 6.273, -9.521], [-5.156, 2.669, -9.512], [-0.035, 2.699, -9.516], [-3.785, 5.461, -9.494], [0.028, 6.276, -9.5], [1.304, 5.518, -9.474], [-3.866, 1.916, -9.476], [-6.431, 1.88, -9.473], [-1.242, 5.503, -9.431], [-1.281, 0.899, -8.337], [-3.833, 0.9, -8.317], [-7.66, 0.008, -8.318], [-6.396, 0.881, -8.307], [1.287, 4.516, -8.308], [-2.548, 0.03, -8.325], [-5.105, 0.012, -8.313], [-5.123, 3.63, -8.311], [0.002, 3.622, -8.304], [-1.27, 4.496, -8.292], [-3.833, 4.506, -8.29], [-2.564, 3.627, -8.3], [-5.115, 6.32, -7.029], [-5.109, 2.703, -7.021], [-2.552, 6.324, -7.016], [-0.003, 6.327, -7.024], [0.002, 2.704, -7.015], [-3.834, 5.424, -7.012], [-1.277, 1.807, -7.026], [-3.83, 1.809, -7.014], [-2.553, 2.707, -7.024], [1.274, 5.428, -7.014], [-6.387, 1.807, -7.011], [-1.276, 5.424, -7.004], [-5.113, 3.606, -5.746], [0.001, -0.004, -5.75], [-2.551, -0.005, -5.751], [-5.107, -0.004, -5.742], [-1.275, 0.898, -5.749], [-3.827, 0.898, -5.745], [-3.836, 4.51, -5.745], [-1.279, 4.509, -5.74], [-2.556, 3.607, -5.746], [-0.0, 3.607, -5.745], [-6.386, 0.897, -5.745], [1.275, 4.512, -5.748], [-5.113, 6.322, -4.47], [-1.279, 1.806, -4.472], [-3.834, 1.807, -4.471], [-5.112, 2.708, -4.465], [-1.273, 5.42, -4.469], [0.004, 6.324, -4.469], [-6.39, 1.807, -4.47], [-2.556, 2.709, -4.468], [-2.554, 6.317, -4.464], [1.278, 5.417, -4.472], [-3.835, 5.418, -4.471], [-0.004, 2.709, -4.466], [-1.278, 4.517, -3.194], [-3.832, 0.903, -3.194], [1.278, 4.517, -3.194], [-1.278, 0.903, -3.194], [-3.832, 4.517, -3.194], [-6.387, 0.903, -3.194], [-2.555, 0.0, -3.194], [-2.555, 3.613, -3.194], [-7.665, 0.0, -3.194], [0.0, 3.613, -3.194], [-5.11, 0.0, -3.194], [-5.11, 3.613, -3.194], [0.0, 6.323, -1.916], [-2.555, 2.71, -1.916], [-5.11, 6.323, -1.916], [0.0, 2.71, -1.916], [-2.555, 6.323, -1.916], [-5.11, 2.71, -1.916], [-1.278, 1.807, -1.916], [-1.278, 5.42, -1.916], [-6.387, 1.807, -1.916], [1.278, 5.42, -1.916], [-3.832, 1.807, -1.916], [-3.832, 5.42, -1.916], [-1.278, 0.903, -0.639], [-1.278, 4.517, -0.639], [-6.387, 0.903, -0.639], [1.278, 4.517, -0.639], [-3.832, 0.903, -0.639], [-3.832, 4.517, -0.639], [0.0, 3.613, -0.639], [0.0, 7.227, -0.639], [-5.11, 3.613, -0.639], [-5.11, 7.227, -0.639], [-2.555, 3.613, -0.639], [-2.555, 7.227, -0.639], [0.0, 2.71, 0.639], [0.0, 6.323, 0.639], [-5.11, 2.71, 0.639], [-5.11, 6.323, 0.639], [-2.555, 2.71, 0.639], [-2.555, 6.323, 0.639], [1.278, 5.42, 0.639], [-1.278, 1.807, 0.639], [-3.832, 5.42, 0.639], [-6.387, 1.807, 0.639], [-1.278, 5.42, 0.639], [-3.832, 1.807, 0.639], [1.278, 4.517, 1.916], [-1.278, 0.903, 1.916], [-3.832, 4.517, 1.916], [-6.387, 0.903, 1.916], [-1.278, 4.517, 1.916], [-3.832, 0.903, 1.916], [-7.665, 0.0, 1.916], [0.0, 3.613, 1.916], [-5.11, 0.0, 1.916], [-5.11, 3.613, 1.916], [-2.555, 0.0, 1.916], [-2.555, 3.613, 1.916], [-5.11, 6.323, 3.194], [0.0, 2.71, 3.194], [-2.555, 6.323, 3.194], [-5.11, 2.71, 3.194], [0.0, 6.323, 3.194], [-2.555, 2.71, 3.194], [-6.387, 1.807, 3.194], [1.278, 5.42, 3.194], [-3.832, 1.807, 3.194], [-3.832, 5.42, 3.194], [-1.278, 1.807, 3.194], [-1.278, 5.42, 3.194], [1.273, 4.514, 4.471], [-6.389, 0.9, 4.467], [-3.836, 4.512, 4.468], [-3.828, 0.899, 4.465], [-1.281, 4.515, 4.47], [-5.115, 3.612, 4.471], [-2.557, 3.614, 4.467], [-1.273, 0.905, 4.467], [-5.109, 0.004, 4.47], [-0.005, 3.616, 4.467], [-7.665, -0.0, 4.47], [-2.548, 0.004, 4.47], [-5.106, 2.707, 5.744], [-0.0, 2.709, 5.741], [-5.12, 6.321, 5.747], [-3.827, 1.804, 5.74], [-0.006, 6.319, 5.743], [-2.558, 6.324, 5.746], [-2.553, 2.711, 5.742], [-1.278, 1.802, 5.748], [-3.838, 5.423, 5.742], [-6.385, 1.808, 5.741], [1.269, 5.419, 5.748], [-1.283, 5.42, 5.747], [-7.668, -0.001, 7.016], [-2.549, 3.617, 7.012], [-5.108, 3.619, 7.012], [-2.557, 0.003, 7.019], [-0.005, 3.616, 7.016], [-5.111, 0.004, 7.019], [-1.276, 0.899, 7.02], [-6.391, 0.898, 7.01], [-3.835, 0.903, 7.017], [-3.825, 4.519, 7.012], [-1.278, 4.522, 7.015], [1.272, 4.513, 7.026], [-5.114, 2.689, 8.283], [-3.844, 1.81, 8.301], [-2.552, 2.678, 8.291], [-6.404, 1.815, 8.308], [-1.277, 1.815, 8.308], [-5.114, 6.288, 8.3], [-3.823, 5.427, 8.314], [0.008, 2.701, 8.304], [-1.27, 5.441, 8.323], [1.282, 5.424, 8.317], [-0.006, 6.31, 8.324], [-2.553, 6.309, 8.313], [-2.518, 3.69, 9.427], [-0.039, 0.065, 9.46], [0.028, 3.696, 9.473], [-5.139, 0.098, 9.479], [-1.243, 4.459, 9.5], [-5.061, 3.645, 9.488], [-6.429, 0.854, 9.51], [-1.308, 0.879, 9.508], [-2.587, 0.091, 9.541], [-3.791, 4.458, 9.513], [-3.876, 0.923, 9.558], [1.339, 4.472, 9.591], [-4.065, 2.233, 11.167], [-5.618, 5.643, 11.22], [-6.392, 3.128, 11.244], [-1.753, 1.475, 11.32], [-1.09, 3.862, 11.329], [-7.104, 0.705, 11.354], [-3.332, 4.77, 11.373], [-0.171, 6.35, 11.451], [-2.386, 7.054, 11.522], [-4.832, 3.865, 13.007], [-2.572, 3.063, 13.051], [-0.259, 2.345, 13.045], [-5.635, 1.582, 13.042], [1.454, 7.12, 13.059], [0.568, 4.684, 13.041], [-3.362, 0.728, 13.082], [-4.009, 6.278, 13.078], [-1.734, 5.442, 13.099], [-6.376, 3.106, 14.781], [-4.106, 2.292, 14.793], [-1.822, 1.505, 14.78], [-7.224, 0.705, 14.752], [-2.41, 7.123, 14.749], [-0.134, 6.293, 14.761], [-5.538, 5.496, 14.762], [-3.285, 4.68, 14.785], [-0.993, 3.894, 14.781], [-5.672, 1.482, 16.492], [-3.402, 0.673, 16.483], [1.429, 7.107, 16.479], [-3.969, 6.309, 16.481], [-1.702, 5.509, 16.486], [0.567, 4.704, 16.495], [-4.827, 3.902, 16.506], [-2.548, 3.098, 16.498], [-0.272, 2.288, 16.498], [-2.409, 7.098, 18.224], [-0.134, 6.31, 18.224], [-5.532, 5.505, 18.229], [-3.263, 4.703, 18.224], [-0.995, 3.896, 18.215], [-6.39, 3.095, 18.206], [-4.109, 2.288, 18.209], [-1.834, 1.476, 18.204], [-7.233, 0.674, 18.213], [-1.696, 5.49, 19.946], [0.564, 4.684, 19.946], [-4.847, 3.864, 19.922], [-2.558, 3.08, 19.921], [-0.278, 2.295, 19.926], [-5.673, 1.483, 19.919], [-3.384, 0.691, 19.925], [1.436, 7.116, 19.955], [-3.972, 6.315, 19.959]]}}], "notes_on_the_results": {"notes": ["the learned potential has no spin; in r²SCAN the moments were started parallel, and some may have turned over; no other start was tried, though another order may lie lower, and the real crystal may be antiferromagnetic or nonmagnetic"]}, "run_times": ["structure search with the learned potential PET-MAD, 7 runs (123 to 269 atoms): 605 to 1,819 s each on 16 vCPUs (AMD EPYC, Intel Xeon).", "r²SCAN relaxation in our DFT code, 4 runs (176 to 269 atoms): 1,068 to 3,265 s each on 16 vCPUs (Intel Xeon).", "r²SCAN single point in our DFT code (176 atoms): 9,368 s on 16 vCPUs (Intel Xeon).", "r²SCAN single point in our DFT code, 2 runs (264 to 269 atoms): 331 to 619 s each on 60 vCPUs (AMD EPYC, Intel Xeon).", "r²SCAN single point in our DFT code (177 atoms): 866 s on 16 vCPUs (Intel Xeon).", "r²SCAN relaxation of the bulk contact, strained and unstrained, in our DFT code, 4 runs (1 atoms): 15 to 46 s each on 4 vCPUs (AMD EPYC)."]}